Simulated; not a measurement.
{"formula": "PrCdSbO", "space_group": "P4/nmm", "property": "band gap's change with temperature", "method": {"name": "the non-adiabatic theory of Allen, Heine and Cardona, with r²SCAN's electrons and harmonic phonons from displaced atoms in a supercell", "program": "VASP 6.6.1, with our DFT code for the Born charges, the electronic permittivity and the expansion's effect on the gap; UPET 0.3.1 for the learned potentials; phonopy 4.13.0 to test the phonons; and our own scripts for the force constants, the longest polar waves, Fröhlich's estimate and the expansion", "known_error": "In our tests on tetrahedral group IV, III–V and II–VI semiconductors, 12 slopes near 300 K were typically 12% off measurement, mostly too gentle, and 15 zero-point shifts 40% off (most against the values in Miglio et al., arXiv:2011.12765), mostly too large in size, but other crystals may err far more: in LiH the method missed nearly all of the gap's measured fall from 0 to 300 K."}, "notes": ["Each shift, and each change of the cell, is from the static crystal, whose atoms are at rest. A band edge's shift is positive upward in energy. The edges' wave vectors are the ground state's, and a real or warm crystal may order its valleys otherwise. Excitons, spin–orbit coupling and the phonons' anharmonicity are left out.", "The thermal expansion is by the quasi-harmonic approximation to first order, in the learned potential PET-OMat, on a structure that the potential relaxed and DFT didn't. Its strains are put on the cell that is given, and DFT gives their effect on the gap.", "Such potentials' expansions are typically 10 to 20% off measurement, and sometimes far more, and they often err on which axis expands more.", "Of the learned potentials that we use for expansion, no other suits all its elements, to check it by.", "The phonons were calculated in one supercell, of 64 atoms and with one wave vector for its electrons, and interpolated to a mesh of 20×20×8, with a correction for longer polar waves.", "A broadening of the levels by 20 meV leaves the polar phonons' part of the slope unsure by about 20%, and usually too steep.", "With Sb, spin–orbit coupling can change an edge and its shift.", "Those runs hold the 4f electrons of Pr in the core.", "Fröhlich's binding, αħω, is what the field of the polar phonons alone would give a carrier at its band edge, and is only for comparison. Its mass is the square of the mean of √m over directions and over the edge's bands, a polar phonon's energy from the edge.", "The remaining notes are on the crystal's structure and ground state.", "Pr is calculated as trivalent, with its 4f electrons held in the core, so their moment and levels are left out. Its PAW file is pslibrary's, regenerated with an added f projector that was set by agreement with VASP.", "Pr's filled 4f level can really lie above the anions' bands, and narrow the gap greatly.", "With spin–orbit coupling a gap in r²SCAN is usually too narrow, so it needn't be nearer the real one than the gap without.", "The ground state's values with spin–orbit coupling are our DFT code's without it, plus the changes that VASP finds in r²SCAN, since our DFT code can't add it with our PAW files that hold 4f electrons in the core."], "caution": "The crystal's structure or ground state is in some doubt; see the notes after the results.", "structure": {"origin_choice": 2, "cell": {"a": 4.316, "c": 9.813}, "sites": [["Pr", "2c", 0.25, 0.25, 0.3892], ["Cd", "2a", 0.75, 0.25, 0], ["Sb", "2c", 0.25, 0.25, 0.8014], ["O", "2b", 0.75, 0.25, 0.5]], "relaxed_in": "r²SCAN", "starting_structure": "a calculated one from the Alexandria database"}, "values": {"slope_at_300_K_meV_per_K": null, "zero_point_shift_meV": null, "shift_at_300_K_meV": null, "change_from_0_to_300_K_meV": null, "band_gap_at_300_K_in_r²SCAN_eV": null, "by_vibrations_at_a_fixed_lattice": {"slope_at_300_K_meV_per_K": -0.26, "zero_point_shift_meV": -72, "shift_at_300_K_meV": -130}, "valence_edge_at_a_fixed_lattice": {"at": "Γ", "slope_at_300_K_meV_per_K": 0.03, "zero_point_shift_meV": 27, "shift_at_300_K_meV": 33}, "conduction_edge_at_a_fixed_lattice": {"at": "M", "slope_at_300_K_meV_per_K": -0.23, "zero_point_shift_meV": -45, "shift_at_300_K_meV": -98}, "frohlich_coupling": {"hole": 1.0, "electron": 1.6}, "frohlich_binding_meV": {"hole": 31, "electron": 48}, "frohlich_mass_m_e": {"hole": 0.61, "electron": 1.5}, "mean_electronic_permittivity": 10.4, "mean_static_permittivity": 25.5, "mean_polar_phonon_meV": 31, "mean_phonon_meV": 21, "rms_displacement_along_one_axis_pm": {"O": {"0 K": 5.8, "300 K": 9.2}, "Cd": {"0 K": 4.5, "300 K": 12.4}, "Sb": {"0 K": 4.1, "300 K": 10.9}, "Pr": {"0 K": 3.5, "300 K": 8.7}}}, "ground_state": {"method": "r²SCAN", "program": "our DFT code", "energy_above_hull_meV_per_atom": 0, "band_gap_eV": 0.93, "band_gap_with_spin_orbit_eV": 0.69, "magnetic_order_without_4f_moments": "none"}, "notes_on_the_results": {"notes": ["The expansion changes the volume by +0.45% at 0 K and +1.92% at 300 K, by which temperature it has changed a by −0.05% and c by +2.03%.", "That would move the gap by −9 meV at 0 K and −119 meV at 300 K, with a slope of −0.386 meV/K.", "With that expansion the gap's shifts at 0 and 300 K would be −81 and −249 meV, with a slope of −0.645 meV/K. Those totals are too unsure to be among the values, and the shifts at a fixed lattice aren't those of a real crystal.", "Halving that mesh moves the shifts at 0 and 300 K by 13 and 8 meV, and the slope by 0.03 meV/K.", "In VASP's runs for the vibrations, the gap between the wave vectors of the ground state's edges is 0.91 eV before any shift.", "The remaining notes are on the crystal's structure and ground state.", "The ground state's band edges weren't searched for again with spin–orbit coupling, so its gap with that may be too wide.", "Without spin–orbit coupling, a narrow gap in r²SCAN of a compound of Sb, Te, Hg or Tl can be too wide as well as too narrow."]}, "run_times": {"this_property": ["Our DFT code, r²SCAN single point, 5 runs (8 atoms): from 10 s to 11 s (both of those: 196 k-points) on 4 vCPUs (Intel Xeon), summing to 54 s.", "Our DFT code, r²SCAN DFPT permittivity and Born charges with their ground state (8 atoms, 128 k-points, 128-point k-mesh for the field's response in a reduced basis, 1,536-point k-mesh for the sum of the electric susceptibility): 2.2 min on 16 vCPUs (Intel Xeon).", "The learned potential PET-OMat, relaxation, and quasi-harmonic phonons in supercells (8-atom unit cell): 99 s on 4 vCPUs (Intel Xeon).", "Our DFT code, r²SCAN single point with band energies, 6 runs (8 atoms): from 7 s (128 k-points, bands at 5 k-points) to 11 s (128 k-points, bands at 30 k-points) on 4 vCPUs, summing to 57 s."]}}